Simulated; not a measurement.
{"film": "amorphous In–Ga–Zn oxide (In:Ga:Zn = 5:1:3)", "defect": "one N in place of an O", "series": "N atoms in place of O in amorphous In–Ga–Zn oxide (In:Ga:Zn = 5:1:3), from site to site", "method": "Plane-wave PAW DFT in our DFT code, at the one k-point (¼, ¼, ¼) and at the film's own fixed lattice. r²SCAN found the structures, with the middle of a smooth cutoff at 330 eV in the searches and then at 540 eV. HSE06, DD-PBE0 and HISS are single points at those structures, at 510 eV. DD-PBE0 has 1/ε∞ = 0.255 of exact exchange, by the film's calculated ε∞, and HISS is a double range-separated hybrid. An even number of electrons was relaxed without spin, and then tested for a lower magnetic state in r²SCAN, but not in the hybrids. \"HSE06, relaxed\" is no single point, but has each structure converged again in HSE06. At each charge DFT relaxed starting structures about the site. Where a first round of those gave a form of the wanted sort, with an even number of electrons, a learned potential proposed more. The lowest form of that sort was taken, which needn't be the lowest in the cell. Where hops were searched, it then settled, step by step, into any lower minimum that it reaches with its charge kept, either over less than 0.2 eV or, if that minimum is no hop away, by a way no higher than its lowest hop. The film wasn't annealed about it. At −1 it's the ion N³⁻ at the chosen O's site, or within 2.5 Å of it. At 0 that N has one hole, and at +1 it's bonded to a neighbouring O, wherever the two then lie. A lone N with two holes, or one that is bonded to several O, wasn't searched. A single hole counts as trapped if two atoms have at least 0.45 of its spin in r²SCAN, by Hirshfeld's moments. r²SCAN tends to spread a hole, and to distort the film too little about it. It may find none where a hybrid would, and the hybrids' single points may bind one too weakly. That, or a missed form, would make the correlation energy U too low. A formation energy has the Fermi level at the same method's conduction edge, counts N from ½N₂ and O from ½O₂ at rest, and has Kumagai and Oba's correction for a charge's images. A level (q/q′) is the Fermi level at which those charges' lowest forms tie. Unless they say otherwise, levels are counted from the same method's conduction edge in the perfect cell, with its atoms at rest, so a positive one is in the band. The valence edge is that cell's highest filled level, and a level under it means that the holes would rather be in the band. Two charges' forms may lie at different places, and what is calculated from both then includes the energy of that move. The edges are from a 2×2×2 mesh through Γ. Electrons that spread over more than a quarter of the atoms are the band's, and give no value. Atoms' charges and spins, lengths and harmonic wavenumbers are r²SCAN's, the last with all but the defect's own atoms held. A free energy adds the ideal gases, those atoms' modes and an O₂'s spin states, less the chosen O's three modes for each O of the film that those atoms include or replace, and no other change in the film's vibrations or edges. To see whether the glass itself had relaxed, each of r²SCAN's forms was undone and relaxed, which can miss a gain. A form one hop away wasn't, and may include one. It's the end of a hop that was recorded, and others may end lower. In, Ga and Zn count as bonded to O, F or N within 2.65, 2.35 and 2.5 Å, and to Cl within 0.35 more. Two anions are bonded within 2.1 Å, or 2.3 with Cl. A metal's count of O leaves out an added O₂. Its bond to O is broken or made if it passes that length by 0.15 Å on both sides. Coordinates are in Å from the middle of the defect's anions, or from the O that has most of a lone hole, as are a form's distances to the chosen site and to other forms. The film's change leaves out any atom that is added or taken out, with its bonds.", "film's_making": "The film is modelled by 6 cubic, periodic and stoichiometric cells of 168 atoms, with no surface and no hydrogen of their own. A learned potential cooled each from a melt, at 10 K/ps from 1,900 to 700 K, at no pressure. 2 more of this film's cells were dropped for beginning to crystallise. r²SCAN relaxed the cells to zero pressure, though a cube keeps a shear stress of about 1 GPa, and aged them: it put a vacancy (neutral, and +2) or a proton at each O, or a hydride beside each metal atom, relaxed, undid that and relaxed again, and kept any form that was over 0.04 eV lower with no O–O or metal–metal bond. A wider search can still find lower ones. A sputtered or ALD film isn't made so, and its structure may differ.", "known_errors": "At 30 sites of ten such defects in three compositions, r²SCAN's search was repeated with up to twice the starts and other random shakes. Of their 55 forms, 51 kept their energy within 0.05 eV. The other four differed by 0.3 to 0.5 eV (20 to 35% of r²SCAN's mean gap), two each way, so a search can miss a lower form. In cells four times as large, relaxed again in r²SCAN at the lower cutoff and with no new search, 55 formation energies moved by 0.13 eV, and 39 levels by 0.12 (root mean squares; both about 9% of that gap). Those of charged added O, of two holes and of two trapped electrons moved by up to 0.5. At the same structures, 16 r²SCAN levels differed in VASP by 0.04 eV, and 47 formation energies by 0.08 (root mean squares; 3 and 6% of that gap). From each method's conduction edge, 27 two-electron levels of added O, and of N, F or Cl in an O's place, lay on average 0.60 eV higher in r²SCAN than in the RPA with G₀W₀'s edge, and 0.42 higher in HSE06 (20 and 14% of G₀W₀'s gap). DD-PBE0's and HISS's differed from the RPA's by 2 and 4% of it (root mean squares).", "lab_check": "No energy or level of this defect in an amorphous film was compared with a measurement, so those and their trends with composition are unchecked. In crystals, the enthalpies of making Zn₃N₂, GaN and InN from their metals' oxides and N₂, with O₂ given off, were compared with measured ones, at 298 K and with r²SCAN's harmonic modes. HSE06's were 8% too low (0.39 eV for each N; a root mean square), which misses our bar of 0.2 eV, DD-PBE0's 8%, r²SCAN's 6% and HISS's 3%. HSE06's changes between metals were off by 22% of the measured changes, within our bar of 50%. In crystalline ZnO, the (0/−1) level's depth under the conduction edge was compared with a measured optical threshold. HSE06's was 45% too shallow (0.95 eV), which misses our bar of 0.3 eV, r²SCAN's 72%, DD-PBE0's 30% and HISS's 27%, though a threshold can overstate a level's depth. There HSE06 puts most of the neutral form's hole on N, as is observed. The level's change between oxides is unchecked. HSE06's gap of amorphous InGaZnO₄ is 21% under measured ones, and DD-PBE0's and HISS's are 8 to 9% over.", "cell": {"atoms": "In40 Ga8 Zn24 O96", "side_Å": 12.97, "film's_density_g/cm³": 6.31}, "site": "cell 2, site 94 (In3Zn), an O that was chosen at random, apart from its cell's others", "that_O_in_the_perfect_film": {"its_metals_(and_how_many_O_each_has)": "In at 2.07 Å (6 O), Zn at 2.15 Å (5 O), In at 2.23 Å (6 O), In at 2.34 Å (6 O)", "Bader_charge_e": -1.27, "electron's_potential_energy_over_the_mean_at_O_eV": 0.31, "atoms_within_3.5_Å_of_it_xyz": "O 0.00 0.00 0.00; In 0.97 -1.82 -0.21; Zn -0.42 -0.35 2.08; In -0.07 1.34 -1.79; In -2.29 -0.45 0.07; O -2.13 1.41 -0.95; O -1.52 -2.33 -0.78; O 0.85 -1.91 2.00; O -2.19 1.00 1.77; O -0.81 -0.33 -2.96; O -2.07 -1.64 1.95; O 0.80 3.15 -0.96"}, "cell's_gap_eV": {"r²SCAN": 1.18, "HSE06": 2.23, "DD-PBE0": 2.97, "HISS": 3.12, "HSE06, relaxed": 2.28}, "calculated_static_permittivity_in_the_correction": 14.3, "charges": [{"charge": "+1", "starting_structures": "33", "it_is": "N bonded to an O", "bonds": ["O–N at 1.535 Å"], "its_anions": [{"atom": "O", "its_metals_(and_how_many_O_each_has)": "In at 2.23 Å (6 O), In at 2.27 Å (5 O), In at 2.56 Å (6 O)", "Bader_charge_e": -0.89}, {"atom": "N", "its_metals_(and_how_many_O_each_has)": "In at 2.15 Å (5 O), In at 2.16 Å (5 O)", "Bader_charge_e": -0.79}], "from_the_chosen_site_Å": 2.31, "film's_change": {"furthest_move": "O by 0.60 Å", "move_over_0.5_Å": "1 O"}, "atoms_within_3.5_Å_xyz": "O 0.72 0.17 -0.19; N -0.72 -0.17 0.19; In -2.04 0.80 -1.23; In -1.12 -2.27 0.41; In 1.94 0.92 1.57; In 2.27 -1.38 -0.63; O 1.06 -2.35 0.95; In 0.68 2.39 -1.46; O -0.40 1.11 -2.70; O -1.27 2.74 -0.38; O 1.44 2.77 0.58; O 0.85 0.13 3.14", "its_own_atoms'_wavenumbers_cm⁻¹": [662, 602, 388, 366, 300, 238], "highest_filled_Kohn–Sham_level,_where_it's_over_the_valence_edge_and_lies_at_the_defect,_from_the_conduction_edge_eV": {"r²SCAN": -0.01, "HSE06": -0.78, "DD-PBE0": -1.51, "HISS": -1.56, "HSE06, relaxed": -0.76}, "formation_energy_eV": {"r²SCAN": 5.12, "HSE06": 5.17, "DD-PBE0": 5.51, "HISS": 5.77, "HSE06, relaxed": 5.2}, "of_which_the_images'_correction_in_r²SCAN_eV": 0.09, "to_add_for_a_free_energy_eV": {"against": "1 bar of N₂ and 0.2 bar of O₂", "100 °C": -0.07}}, {"charge": "0", "starting_structures": "7, of which 1 shared their charge with a band, or had no bond to hold it", "its_anions": [{"atom": "N", "its_metals_(and_how_many_O_each_has)": "Zn at 2.09 Å (4 O), In at 2.11 Å (4 O), In at 2.23 Å (5 O), In at 2.61 Å (5 O)", "Bader_charge_e": -1.1, "spin": 0.8}], "atoms_with_at_least_0.1_of_the_hole's_spin": [{"atom": "N", "its_metals_(and_how_many_O_each_has)": "Zn at 2.09 Å (4 O), In at 2.11 Å (4 O), In at 2.23 Å (5 O), In at 2.61 Å (5 O)", "Bader_charge_e": -1.1, "spin": 0.8, "is_the_defect's_own_atom": true}], "from_the_chosen_site_Å": 0.16, "film's_change": {"furthest_move": "In by 0.18 Å"}, "atoms_within_3.5_Å_xyz": "N 0.00 0.00 0.00; Zn -0.49 -0.42 1.99; In 0.90 -1.89 -0.25; In -0.18 1.28 -1.81; In -2.57 -0.45 0.15; O -2.27 1.34 -0.95; O -1.70 -2.21 -0.77; O 0.76 -2.02 2.00; O -0.93 -0.37 -3.02; O -2.45 0.99 1.78; O 0.68 3.13 -1.00; O -2.18 -1.66 1.96", "formation_energy_eV": {"r²SCAN": 4.46, "HSE06": 4.47, "DD-PBE0": 4.47, "HISS": 4.51, "HSE06, relaxed": 4.47}}, {"charge": "−1", "starting_structures": "25", "it_is": "a nitride ion", "its_anions": [{"atom": "N", "its_metals_(and_how_many_O_each_has)": "Zn at 1.88 Å (3 O), In at 2.09 Å (5 O), In at 2.14 Å (5 O), In at 2.25 Å (5 O)", "Bader_charge_e": -1.48}], "from_the_chosen_site_Å": 0.09, "film's_change": {"furthest_move": "Zn by 1.15 Å", "move_over_0.5_Å": "1 Zn", "bonds_broken": "2 Zn–O", "bonds_made": "1 Zn–O"}, "atoms_within_3.5_Å_xyz": "N 0.00 0.00 0.00; Zn 0.48 0.17 1.81; In 0.93 -1.86 -0.19; In -0.14 1.28 -1.72; In -2.18 -0.42 0.34; O -2.22 1.43 -0.86; O 0.89 -1.90 2.07; O -1.53 -2.47 -0.76; O -0.91 -0.37 -2.95; O -2.36 1.11 1.91; O 0.73 3.16 -0.95", "its_own_atoms'_wavenumbers_cm⁻¹": [693, 561, 417], "highest_filled_Kohn–Sham_level,_where_it's_over_the_valence_edge_and_lies_at_the_defect,_from_the_conduction_edge_eV": {"r²SCAN": -0.56, "HSE06": -1.39, "DD-PBE0": -2.11, "HISS": -2.13, "HSE06, relaxed": -1.48}, "formation_energy_eV": {"r²SCAN": 4.52, "HSE06": 4.34, "DD-PBE0": 4.04, "HISS": 4.18, "HSE06, relaxed": 4.29}, "of_which_the_images'_correction_in_r²SCAN_eV": 0.11, "to_add_for_a_free_energy_eV": {"against": "1 bar of N₂ and 0.2 bar of O₂", "100 °C": -0.04}}], "between_the_charges'_forms_in_r²SCAN_Å": {"+1 and 0": 2.2, "+1 and −1": 2.2, "0 and −1": 0.1}, "levels_from_the_conduction_edge_eV": {"(+1/−1)": {"r²SCAN": -0.3, "HSE06": -0.42, "DD-PBE0": -0.74, "HISS": -0.79, "HSE06, relaxed": -0.45}, "(+1/0)": {"r²SCAN": -0.65, "HSE06": -0.7, "DD-PBE0": -1.04, "HISS": -1.26, "HSE06, relaxed": -0.73}, "(0/−1)": {"r²SCAN": 0.05, "HSE06": -0.13, "DD-PBE0": -0.43, "HISS": -0.33, "HSE06, relaxed": -0.17}}, "those_levels_over_the_valence_edge_eV": {"(+1/−1)": {"r²SCAN": 0.88, "HSE06": 1.82, "DD-PBE0": 2.23, "HISS": 2.33, "HSE06, relaxed": 1.83}, "(+1/0)": {"r²SCAN": 0.53, "HSE06": 1.53, "DD-PBE0": 1.93, "HISS": 1.86, "HSE06, relaxed": 1.55}, "(0/−1)": {"r²SCAN": 1.23, "HSE06": 2.1, "DD-PBE0": 2.53, "HISS": 2.79, "HSE06, relaxed": 2.1}}, "correlation_energy_U,_the_second_electron's_level_less_the_first's_eV": {"r²SCAN": 0.7, "HSE06": 0.57, "DD-PBE0": 0.6, "HISS": 0.93, "HSE06, relaxed": 0.55}, "stablest_of_these_charges_at_the_conduction_edge,_before_any_hop": {"r²SCAN": "0", "HSE06": "−1", "DD-PBE0": "−1", "HISS": "−1", "HSE06, relaxed": "−1"}, "those_methods_agree_on_it": false, "notes": ["At charge +1, in r²SCAN, the highest filled level lies over the conduction edge or within 0.3 eV of it, so in a larger cell the band may take its electrons."], "note_on_the_runs": "A run of rough relaxations has up to four, with the time of all and the steps of the longest.", "run_times": ["rough r²SCAN relaxations of a search, in our DFT code, 32 runs (168 atoms): 97 to 1,479 s each on 4 vCPUs (AMD EPYC, Intel Xeon).", "relaxations with a learned potential, and not DFT, 2 runs (168 atoms): 6 to 7 s each on one shared H100.", "r²SCAN relaxation and single point, in our DFT code, 4 runs (168 atoms): 292 to 511 s each on 8 vCPUs (AMD EPYC 9755, Intel Xeon).", "single points in HSE06, DD-PBE0, HISS, with the search for lower states, in our DFT code, 3 runs (168 atoms): 40 to 87 s each on one H100.", "HSE06 relaxation and single point, in our DFT code, 3 runs (168 atoms): 23 to 45 s each on one H100.", "r²SCAN force constants by finite differences, in our DFT code, 3 runs (168 atoms): 277 to 815 s each on 8 vCPUs (AMD EPYC 9755, Intel Xeon).", "the molecule N₂ in each method, with its modes, in our DFT code (2 atoms): 208 s on 8 vCPUs (AMD EPYC 9755).", "the molecule O₂ in each method, in our DFT code (2 atoms): 43 s on one H200.", "rough r²SCAN relaxations of a search, in our DFT code (168 atoms): 31 s on 8 vCPUs (AMD EPYC).", "single points in HSE06, DD-PBE0, HISS, with the search for lower states, in our DFT code (168 atoms): 52 s on one H200.", "HSE06 relaxation and single point, in our DFT code (168 atoms): 25 s on one H200.", "single points in r²SCAN, HSE06, DD-PBE0, HISS, with the search for lower states, in our DFT code (168 atoms): 128 s on one H200.", "single points in HSE06, with the search for lower states, in our DFT code (168 atoms): 43 s on one H200."]}